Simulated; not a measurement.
{"formula": "Zr4CuC2S", "space_group": "P-6m2", "property": "a calculation that gave no result", "of": {"calculation": "the spins' linear response", "settings": {"transition": "Curie", "functional": "r2SCAN"}}, "method": {"name": "the spins' linear response, for the crystal as relaxed in r²SCAN", "program": "dft"}, "caution": "The crystal's structure or ground state is in some doubt; see the notes after the results.", "structure": {"cell": {"a": 3.378, "c": 12.795}, "sites": [["Zr", "2g", 0, 0, 0.3571], ["Zr", "2h", "1/3", "2/3", 0.1603], ["Cu", "1a", 0, 0, 0], ["C", "2i", "2/3", "1/3", 0.2592], ["S", "1d", "1/3", "2/3", 0.5]], "relaxed_in": "r²SCAN", "starting_structure": "a calculated one from the Open Quantum Materials Database"}, "ground_state": {"method": "r²SCAN", "program": "dft", "energy_above_hull_meV_per_atom": 94, "magnetic_order": "ferromagnetic", "kind_of_order_is_decided_in_this_method": false}, "notes_on_the_results": {"notes": ["The calculation in r²SCAN gave no ordering temperature. In this calculation the moments die, so there is nothing to couple.", "The remaining notes are on the crystal's structure and ground state.", "The magnetic order is undecided, since no order with opposed spins was tried. DFT often gives a metal weak moments that the real one lacks, so this one's may not be real."]}, "run_times": {"this_calculation": ["r²SCAN single point (8 atoms, 192 k-points, spin-polarised, light settings): 9 s on 4 vCPUs (Intel Xeon)."]}}